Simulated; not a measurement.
{"formula": "Ir2AgSn4", "space_group": "R-3m", "property": "Bader charges", "method": {"name": "r²SCAN, with Bader's analysis of the density", "program": "our DFT code", "known_error": "In our tests on over 100 crystals, our DFT code's and VASP's mean charges of an element differed by 0.01 e in the median, and by about 0.3 e at most, in perchlorates, where our DFT code's match a calculation with all the electrons."}, "notes": ["Sites are numbered by element in the order of the structure's list, and are given only where an element's atoms differ by 0.05 e or more.", "A Bader charge is not an oxidation state: in a salt it's usually smaller, and in an alloy it also counts how the atoms share the space.", "Our own script averages the atoms' charges, and gives any maximum of the density on a bond between two like atoms of a non-metal or metalloid to those atoms.", "Electrons between the atoms, as in an electride, count as an atom's unless the density has a maximum there.", "The values leave out spin–orbit coupling."], "structure": {"cell": {"a": 4.31, "c": 28.085}, "sites": [["Ir", "6c", 0, 0, 0.0992], ["Ag", "3a", 0, 0, 0], ["Sn", "6c", 0, 0, 0.1986], ["Sn", "6c", 0, 0, 0.3912]], "relaxed_in": "r²SCAN", "starting_structure": "a calculated one from the Alexandria database"}, "values": {"mean_charges_e": {"Ir": -1.29, "Ag": -0.14, "Sn": 0.68}, "charges_of_unlike_sites_e": {"Sn1": 0.75, "Sn2": 0.6}, "mean_basin_volumes_Å3": {"Ir": 23.5, "Ag": 21.1, "Sn": 20.6}}, "ground_state": {"method": "r²SCAN", "program": "our DFT code", "energy_above_hull_meV_per_atom": 67, "magnetic_order": "none"}, "run_times": {"this_property": ["Our DFT code, r²SCAN single point with Bader charges (7 atoms, 722 k-points): 62 s on 4 vCPUs (Intel Xeon)."]}}